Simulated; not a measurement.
{"formula": "LaN", "space_group": "Fm-3m", "property": "dielectric response", "method": {"name": "r²SCAN perturbation theory, at 0 K", "program": "dft", "known_error": "In our tests against measurements, in r²SCAN, electronic permittivities were typically 5% off (81 crystals)."}, "notes": ["In our runs in r²SCAN the transverse optical mode of such rare-earth nitrides was soft, and imaginary in LaN, NdN and SmN, whose measured structures are cubic. Other calculations also find cubic LaN unstable at 0 K, but stable at 500 K (Chen et al., arXiv:2104.12879). So the real mode may be much stiffer at room temperature, and any value that rests on it is doubtful.", "The remaining notes are on the crystal's structure and ground state.", "A real form can lie above another if it is made at high pressure or temperature. DFT can also misrank two forms, as r²SCAN puts rutile above anatase, and hcp Co above bcc."], "caution": "Some of these results are doubtful; see the notes after them.", "values": {"static_permittivity": null, "electronic_permittivity": null, "ionic_permittivity": null, "refractive_index": null, "principal_refractive_indices": null, "birefringence": null, "reflectance_below_the_gap": null, "electronic_polarisability_Å3_per_formula_unit": null, "static_permittivity_tensor": null, "electronic_permittivity_tensor": null, "born_charges_e": null, "infrared_active_frequencies_cm-1": null, "permittivity_that_each_adds": null, "other_optical_frequencies_cm-1": null, "highest_polar_longitudinal_frequency_cm-1": null}, "structure": {"cell": {"a": 5.305}, "sites": [["La", "4a", 0, 0, 0], ["N", "4b", 0.5, 0.5, 0.5]], "relaxed_in": "r²SCAN", "starting_structure": "a measured one from the Crystallography Open Database"}, "ground_state": {"method": "r²SCAN", "program": "dft", "energy_above_hull_meV_per_atom": 12, "magnetic_order": "none"}, "notes_on_the_results": {"notes": ["The numbers that follow are only as calculated, and are too unsure to count as results. In r²SCAN the least direct gap is only 0.20 eV, under our limit of 0.3 eV, below which the response to a field may not be converged.", "Electronic permittivity ε∞, with the ions held: 12.75. Well below the gap and above the vibrations, the mean gives a refractive index of 3.571. The least direct gap is only 0.20 eV in r²SCAN, whose gaps are usually too narrow, so the electronic permittivity and the figures that follow from it may be too large. In our tests r²SCAN's ε∞ was 7% above measurement in GaAs, but 29% in Cu₂O, whose band edge has d states.", "Born charges in e, as means over directions: La +5.19, N −5.19.", "The static permittivity is too unsure to count as a result. A vibration at Γ is imaginary, at 203i cm⁻¹, so in r²SCAN the crystal would distort, unless zero-point motion or heat holds it. The ions' response holds only at a minimum. Moving the atoms along the vibration at 203i cm⁻¹ would lower the space group to I4mm, R3m or Imm2, or further, depending on how its components are combined. From the electrons and the real vibrations alone, the static permittivity would be 12.7.", "Optical vibrations at Γ, without the longitudinal shift, in cm⁻¹: 203i* (×3). Those marked * are infrared-active. With the field that a long polar wave brings, the highest frequency in any direction is 422 cm⁻¹.", "The remaining notes are on the crystal's structure and ground state.", "The crystal lies 12 meV per atom above another structure of this formula, one from our own calculations in space group I4mm.", "In r²SCAN, a gap as narrow as this crystal's is often half the real one, or less."]}, "run_times": {"this_property": ["r²SCAN DFPT Γ-point phonons, permittivity and Born charges with their ground state (2 atoms, 1,024 k-points, 22×22×22 k-mesh for the density and further k-points of its own for the field's response): 16 s on 4 vCPUs (AMD EPYC)."]}}